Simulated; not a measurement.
{"formula": "Sr2CuSn6", "space_group": "Amm2", "property": "Mössbauer parameters", "of": {"nucleus": "119Sn"}, "method": {"name": "r²SCAN", "program": "dft", "known_error": "In our tests its isomer shifts missed 27 measured ones by 0.12 mm/s on average, and its splittings were typically a quarter off, and too large for tin(II)."}, "notes": ["The parameters are for atoms at rest. Velocities are for the γ ray of 23.87 keV. The splitting has the sign of eQVzz, for the excited level's tabulated quadrupole moment Q of −132 mb (Stone, IAEA, INDC(NDS)-0833, 2021). A site's number counts its element's sites in the structure's order.", "The isomer shift is against CaSnO₃ or SnO₂, from the density at the nucleus by a straight line that is fitted to the measured shifts of 27 sites. How well it ranks similar crystals hasn't been tested.", "Spin–orbit coupling is left out, which can move the gradients at and beside Sn. In our tests it moved some heavy elements' by next to nothing, and Bi's in Bi₂Se₃ by over half.", "Where the asymmetry is near 1, the signs and Vzz's axis say little.", "The remaining notes are on the crystal's structure and ground state.", "r²SCAN puts grey tin, the reference for Sn, about 0.1 eV per atom too far below white tin, the metal (against the real difference in Mehl et al., arXiv:2010.07168). So a metal's formation energy can be about 0.1 eV too high for each Sn atom, as our fit to measured intermetallics also finds, with a wide scatter. That changes its energy above the hull only where elemental Sn is a competing phase."], "values": {"sites": {"Sn1": {"isomer_shift_mm_per_s": 2.13, "quadrupole_splitting_mm_per_s": 1.13, "Vzz_1e21_V_per_m2": -12.6, "asymmetry": 0.73, "Vzz_axis": "along c (towards a neighbouring Sn)"}, "Sn2": {"isomer_shift_mm_per_s": 2.4, "quadrupole_splitting_mm_per_s": 0.78, "Vzz_1e21_V_per_m2": -8.84, "asymmetry": 0.6, "Vzz_axis": "along c (towards a neighbouring Sn)"}, "Sn3": {"isomer_shift_mm_per_s": 2.12, "quadrupole_splitting_mm_per_s": -1.14, "Vzz_1e21_V_per_m2": 12.3, "asymmetry": 0.86, "Vzz_axis": "along a"}, "Sn4": {"isomer_shift_mm_per_s": 2.39, "quadrupole_splitting_mm_per_s": 0.78, "Vzz_1e21_V_per_m2": -8.66, "asymmetry": 0.74, "Vzz_axis": "along c (towards a neighbouring Sn)"}, "Sn5": {"isomer_shift_mm_per_s": 1.87, "quadrupole_splitting_mm_per_s": -0.5, "Vzz_1e21_V_per_m2": 5.93, "asymmetry": 0.27, "Vzz_axis": "along b"}, "Sn6": {"isomer_shift_mm_per_s": 2.2, "quadrupole_splitting_mm_per_s": 0.94, "Vzz_1e21_V_per_m2": -10.8, "asymmetry": 0.6, "Vzz_axis": "along a"}}, "mean_isomer_shift_mm_per_s": 2.19}, "structure": {"cell": {"a": 4.578, "b": 4.499, "c": 24.8}, "sites": [["Sr", "2a", 0, 0, 0], ["Sr", "2a", 0, 0, 0.3357], ["Cu", "2b", 0.5, 0, 0.5561], ["Sn", "2a", 0, 0, 0.6115], ["Sn", "2a", 0, 0, 0.7274], ["Sn", "2b", 0.5, 0, 0.1117], ["Sn", "2b", 0.5, 0, 0.2278], ["Sn", "2b", 0.5, 0, 0.4524], ["Sn", "2b", 0.5, 0, 0.882]], "relaxed_in": "r²SCAN", "starting_structure": "a calculated one from the Alexandria database"}, "ground_state": {"method": "r²SCAN", "program": "dft", "energy_above_hull_meV_per_atom": 38, "magnetic_order": "none"}, "notes_on_the_results": {"notes": ["By Löwdin's projections, Sn1's valence shell holds 1.45 s and 2.69 p electrons, of which the p orbital along the axis of Vzz holds 0.98 electrons, and the two across it 0.85 each on average; Sn3's valence shell holds 1.45 s and 2.70 p electrons, of which the p orbital along the axis of Vzz holds 0.81 electrons, and the two across it 0.95 each on average; Sn6's valence shell holds 1.39 s and 2.80 p electrons, of which the p orbital along the axis of Vzz holds 1.08 electrons, and the two across it 0.86 each on average. These counts move charge from anions to cations, so they compare only between sites with like neighbours, and to about 0.03 electron. In our tests such counts followed large changes of a gradient, but not always those of about 10%. In a few test crystals an s electron was worth about +3.6 mm/s of shift, and a p electron −0.4."]}, "run_times": {"this_property": ["r²SCAN single point with electric field gradients, 2 runs (9 atoms): 25 s (720 k-points) and 63 s (1,600 k-points) on 16 vCPUs (AMD EPYC).", "r²SCAN single point (9 atoms, 432 k-points): 76 s on 4 vCPUs (AMD EPYC).", "Together these used 29 vCPU-minutes."]}}